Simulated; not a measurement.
{"property": "hyperfine couplings of a paramagnetic defect, as ESR and ENDOR would see them", "host": "wurtzite AlN", "formula": "AlN", "defect": "N on a site of Al", "symbol": "N_Al", "charge": 3, "spin_S": "1/2", "method": "Every coupling is calculated by DFT, and not measured, in the plane-wave PAW program VASP 6.6.1 (a patched build), with the tensors as in Szász, Hornos, Marsman and Gali (Phys. Rev. B 88, 075202). Each is under its method's name: the screened hybrid HSE06; DD-PBE0, an unscreened hybrid with a share of 1/ε∞ = 0.236 of exact exchange (with ε∞ from r²SCAN in our DFT code); the meta-GGA r²SCAN; or the GGA PBEsol. With less exact exchange a trapped carrier tends to spread further. The cell has 160 sites, on r²SCAN's lattice from our DFT code, with the Γ point alone, a cutoff of 400 eV and the PAW files Al_GW and N. The starting structure and the spin came from an earlier search over sites, shapes and spins, in r²SCAN and HSE06 in our DFT code. HSE06 relaxed it at that spin, aiming at forces under 0.05 eV/Å. Each method was then made self-consistent at that one structure and spin, from HSE06's orbitals. To show the one k-point's error, which is probably smaller in the hybrids, PBEsol was also run on a 2×2×2 Monkhorst–Pack mesh. The contact term includes VASP's perturbative term for the core's polarisation at N, which VASP finds with a GGA's potential in every method. It leaves out the frozen core's polarisation at Al. The calculation is scalar-relativistic, with no spin–orbit coupling, and so has no g shift and no orbital term. It has no vibrations either. Nuclear spins, moments and abundances are from EasySpin's table, after Stone (IAEA INDC(NDS)-0658 and 0650).", "lab_check": "For nuclei other than transition-metal guests' own, the method passed its check against 73 measured couplings of 45 centres: HSE06's median error in a coupling's size was 7%, with 65 within 30%. DD-PBE0's was 7%, r²SCAN's 10% and PBEsol's 19%. HSE06's median error in 16 measured quadrupole couplings' sizes was 8%, and 58 of 71 centres had the point group of their source's model. Signs weren't checked, and many of the measured values were read from abstracts or from others' tables. Another 8 measured centres have no finished calculation.", "known_error": "In tests in HSE06 on a few centres, the largest coupling of the atom with the most spin changed by up to 7% in a cell twice as large (5 centres, in SiC, AlN, Si₃N₄ and HfO₂), by up to 3% with a higher cutoff and finer grids (9 centres), and by under 1% when relaxed further (10). In the first two of those tests, weaker couplings changed by up to 11% and 6%. All of those were at the Γ point. For five more centres in smaller cells of InGaZnO₄, In₂O₃ and ZnO, three of them at a mean-value point, the higher cutoff and finer grids changed none by over 4%. In narrower gaps the spin reaches further, and the errors are larger: for Se⁺ in Si, in PBEsol, 512 sites on a mesh changed the nearest Si's coupling by about 20%, and a weaker one by over a factor of two. Each PAW file was tested on a few small radicals or free ions, against all-electron X2C in PySCF in the same functional, with the coupling's operator by our own code. Each isotope below has VASP's error in a for the worst test with s-like spin, and for the worst with pure p or d spin, whose a comes from polarisation alone, where there was such a test. Those errors are percentages of the all-electron HSE06 value, and a positive one lies on the side away from zero. With p or d spin, much of r²SCAN's and PBEsol's difference from HSE06 in a is this error in the core's treatment, so b and the atoms' spins compare the functionals more fairly. The field gradients weren't tested in that way. Quadrupole couplings of B, Zn, Ga, Ge and In may be somewhat off. Searching 47 defects again, with three times the random moves, found a state that was over 0.1 eV lower at 5 of their 154 stable charges (3%), all in oxides.", "definitions": "Couplings are for H = S·A·I, with the state's whole spin S, and include the sign of the isotope's magnetic moment. The isotropic part a is the contact term. The axial part b is half of the dipolar principal value of largest size, so an axial tensor has a + 2b along its axis and a − b across it. At g = 2, 28.0 MHz splits a line by 1 mT. Vzz is the electric field gradient's principal value of largest size, and η is |Vxx − Vyy|/|Vzz|. In the methods other than HSE06, b and Vzz are from the principal values whose axes lie nearest to HSE06's. An atom's spin is the net spin, in electrons, of all the space that is nearer to it than to any other atom, so a vacancy's is shared among its neighbours. The parts by angular momentum are those within its PAW sphere, which misses much of a diffuse orbital and can take in some of a neighbour's. Places are in Å from the defect's middle. They and the axes are in the Cartesian frame of the primitive cell below. A small v is a vacancy.", "notes": ["The quadrupole coupling of Al may be somewhat too small, through its PAW file."], "structure_in_HSE06": {"in_words": "One N lies 0.63 Å from a 4-fold site of Al, with 3 N at 1.31 to 1.38 Å. Of the host's other atoms, these have drawn apart: Al–N from 1.89 to 2.60 Å.", "atoms_as_element_x_y_z_spin": ["N 0.00 0.00 0.00 0.01", "N 0.00 -0.28 1.28 0.01", "N 1.20 0.25 -0.64 0.00", "N -1.20 0.25 -0.64 0.00", "N 0.00 -2.69 -0.85 0.84"]}, "spin_on_all_atoms_by_element": {"HSE06": {"Al": 0.01, "N": 0.99}, "DD-PBE0": {"Al": 0.01, "N": 0.99}, "r²SCAN": {"Al": 0.01, "N": 0.99}, "PBEsol": {"Al": 0.03, "N": 0.97}, "PBEsol on the mesh": {"Al": 0.02, "N": 0.98}}, "isotopes": {"¹⁴N": {"I": "1", "γ/2π_MHz/T": 3.078, "Q_barn": 0.02044, "natural_abundance_percent": 99.632, "tests_on_radicals": {"with s-like spin": {"all_electron_a_in_HSE06_MHz": 127, "VASP's_error_percent": {"HSE06": 2, "r²SCAN": 13, "PBEsol": 5}}, "with pure p spin": {"all_electron_a_in_HSE06_MHz": 26.2, "VASP's_error_percent": {"HSE06": 6, "r²SCAN": 67, "PBEsol": 22}}, "VASP's_error_in_b_in_HSE06_percent": 3}}, "²⁷Al": {"I": "5/2", "γ/2π_MHz/T": 11.103, "Q_barn": 0.1466, "natural_abundance_percent": 100.0, "tests_on_radicals": {"with s-like spin": {"all_electron_a_in_HSE06_MHz": 640, "VASP's_error_percent": {"HSE06": -1, "r²SCAN": -5, "PBEsol": 0}}, "with pure p spin": {"all_electron_a_in_HSE06_MHz": -118, "VASP's_error_percent": {"HSE06": 4, "r²SCAN": 11, "PBEsol": -4}}, "VASP's_error_in_b_in_HSE06_percent": 0}}}, "about_the_shells": "No symmetry was imposed on the runs. The approximate point group has those of the crystal's operations that keep the nearby atoms within 0.07 Å (0.2 Å in a flexible network, if its bonds match), and the main spins and their couplings within 15%, in HSE06 or on a mesh if one was run. Spins and tensors are averaged over it, since the supercell and its k-point often have less symmetry than the defect. Where they split like nuclei by more than that, the group found is too low. A shell is the nuclei of one element that lie about as far from the defect's middle and whose principal values match within about 5% of the largest, by symmetry or by chance. Its values are their mean, and its place, neighbours and axis are those of one of them. Only the defect's own atoms, those with the most spin and the most strongly coupled are given, and none that lies nearly as close to the defect's image in the next cell. The values are for one frozen structure, whose spin can be gathered on fewer atoms than ESR finds. A real centre that hops or tunnels between like distortions shows their average, and one on another of the host's sites may differ.", "approximate_point_group": "Cs", "shells": [{"nucleus": "¹⁴N", "count": 1, "role": "the defect's own", "place_Å": "0.00 0.00 0.00", "from_the_nearest_atom_with_the_most_spin_Å": 2.82, "neighbours": "3 N at 1.31 to 1.38 Å", "spin_on_each_atom": {"HSE06": 0.012, "DD-PBE0": 0.012, "r²SCAN": 0.011, "PBEsol": 0.012, "PBEsol on the mesh": 0.012}, "spin_in_its_sphere_in_HSE06": {"s": 0.001, "p": 0.003}, "isotropic_a_MHz": {"HSE06": 1.73, "DD-PBE0": 1.73, "r²SCAN": 2.14, "PBEsol": 1.51, "PBEsol on the mesh": 1.4}, "core's_part_of_a_in_HSE06_MHz": -0.22, "axial_b_MHz": {"HSE06": 0.51, "DD-PBE0": 0.51, "r²SCAN": 0.56, "PBEsol": 0.53, "PBEsol on the mesh": 0.48}, "principal_values_in_HSE06_MHz": [2.75, 1.22, 1.22], "axis_of_b_in_HSE06": "0.00 0.95 0.30", "quadrupole_coupling_eQVzz/h_MHz": {"HSE06": -0.47, "DD-PBE0": -0.46, "r²SCAN": -0.6, "PBEsol": 0.19, "PBEsol on the mesh": 0.17}, "η_in_HSE06": 0.31}, {"nucleus": "¹⁴N", "count": 1, "role": "the one with the most spin in HSE06", "place_Å": "0.00 -2.69 -0.85", "neighbours": "3 Al at 1.88 to 1.91 Å", "spin_on_each_atom": {"HSE06": 0.841, "DD-PBE0": 0.839, "r²SCAN": 0.818, "PBEsol": 0.734, "PBEsol on the mesh": 0.733}, "spin_in_its_sphere_in_HSE06": {"s": 0.019, "p": 0.523}, "isotropic_a_MHz": {"HSE06": 24.0, "DD-PBE0": 23.4, "r²SCAN": 47.1, "PBEsol": 17.4, "PBEsol on the mesh": 17.2}, "core's_part_of_a_in_HSE06_MHz": -37.4, "axial_b_MHz": {"HSE06": 37.8, "DD-PBE0": 37.8, "r²SCAN": 37.4, "PBEsol": 32.8, "PBEsol on the mesh": 32.8}, "principal_values_in_HSE06_MHz": [99.6, -13.9, -13.8], "axis_of_b_in_HSE06": "0.00 0.94 0.33", "quadrupole_coupling_eQVzz/h_MHz": {"HSE06": 5.82, "DD-PBE0": 5.82, "r²SCAN": 5.67, "PBEsol": 5.08, "PBEsol on the mesh": 5.05}, "η_in_HSE06": 0.05}, {"nucleus": "²⁷Al", "count": 2, "place_Å": "1.61 -3.36 -0.16", "from_the_nearest_atom_with_the_most_spin_Å": 1.88, "neighbours": "4 N at 1.86 to 1.89 Å", "spin_on_each_atom": {"HSE06": 0.001, "DD-PBE0": 0.001, "r²SCAN": -0.002, "PBEsol": 0.002, "PBEsol on the mesh": 0.002}, "spin_in_its_sphere_in_HSE06": {"s": -0.003, "p": -0.005, "d": 0.005}, "isotropic_a_MHz": {"HSE06": -29.8, "DD-PBE0": -29.6, "r²SCAN": -30.9, "PBEsol": -26.1, "PBEsol on the mesh": -25.8}, "axial_b_MHz": {"HSE06": 1.33, "DD-PBE0": 1.33, "r²SCAN": 1.03, "PBEsol": 1.05, "PBEsol on the mesh": 1.06}, "principal_values_in_HSE06_MHz": [-31.5, -30.7, -27.1], "axis_of_b_in_HSE06": "0.88 -0.15 0.45", "quadrupole_coupling_eQVzz/h_MHz": {"HSE06": -4.19, "DD-PBE0": -4.19, "r²SCAN": -3.96, "PBEsol": -3.91, "PBEsol on the mesh": -3.83}, "η_in_HSE06": 0.3}, {"nucleus": "²⁷Al", "count": 1, "place_Å": "0.00 -2.46 -2.74", "from_the_nearest_atom_with_the_most_spin_Å": 1.91, "neighbours": "4 N at 1.87 to 1.91 Å", "spin_on_each_atom": {"HSE06": 0.002, "DD-PBE0": 0.002, "r²SCAN": 0.0, "PBEsol": 0.003, "PBEsol on the mesh": 0.003}, "spin_in_its_sphere_in_HSE06": {"s": -0.003, "p": -0.005, "d": 0.004}, "isotropic_a_MHz": {"HSE06": -24.9, "DD-PBE0": -24.8, "r²SCAN": -26.1, "PBEsol": -22.2, "PBEsol on the mesh": -22.2}, "axial_b_MHz": {"HSE06": 1.48, "DD-PBE0": 1.48, "r²SCAN": 1.29, "PBEsol": 1.27, "PBEsol on the mesh": 1.27}, "principal_values_in_HSE06_MHz": [-26.9, -26.0, -22.0], "axis_of_b_in_HSE06": "0.00 -0.48 0.88", "quadrupole_coupling_eQVzz/h_MHz": {"HSE06": 5.63, "DD-PBE0": 5.62, "r²SCAN": 5.26, "PBEsol": 4.99, "PBEsol on the mesh": 4.9}, "η_in_HSE06": 0.46}, {"nucleus": "¹⁴N", "count": 2, "place_Å": "-1.57 -5.13 -0.76", "from_the_nearest_atom_with_the_most_spin_Å": 2.9, "neighbours": "4 Al at 1.86 to 1.91 Å", "spin_on_each_atom": {"HSE06": 0.038, "DD-PBE0": 0.039, "r²SCAN": 0.044, "PBEsol": 0.056, "PBEsol on the mesh": 0.056}, "spin_in_its_sphere_in_HSE06": {"s": 0.002, "p": 0.029}, "isotropic_a_MHz": {"HSE06": 3.58, "DD-PBE0": 3.52, "r²SCAN": 4.45, "PBEsol": 2.43, "PBEsol on the mesh": 2.28}, "core's_part_of_a_in_HSE06_MHz": -2.09, "axial_b_MHz": {"HSE06": 2.27, "DD-PBE0": 2.29, "r²SCAN": 2.6, "PBEsol": 3.04, "PBEsol on the mesh": 3.0}, "principal_values_in_HSE06_MHz": [8.12, 1.31, 1.3], "axis_of_b_in_HSE06": "0.55 0.83 -0.03", "quadrupole_coupling_eQVzz/h_MHz": {"HSE06": -0.07, "DD-PBE0": -0.07, "r²SCAN": -0.09, "PBEsol": -0.14, "PBEsol on the mesh": -0.12}}, {"nucleus": "²⁷Al", "count": 2, "place_Å": "3.13 -6.00 -0.17", "from_the_nearest_atom_with_the_most_spin_Å": 4.6, "neighbours": "4 N at 1.88 to 1.90 Å", "spin_on_each_atom": {"HSE06": 0.004, "DD-PBE0": 0.004, "r²SCAN": 0.005, "PBEsol": 0.005, "PBEsol on the mesh": 0.005}, "spin_in_its_sphere_in_HSE06": {"s": 0.001, "p": 0.002, "d": 0.001}, "isotropic_a_MHz": {"HSE06": 5.37, "DD-PBE0": 5.54, "r²SCAN": 6.29, "PBEsol": 5.63, "PBEsol on the mesh": 5.06}, "axial_b_MHz": {"HSE06": 1.19, "DD-PBE0": 1.21, "r²SCAN": 1.35, "PBEsol": 1.62, "PBEsol on the mesh": 1.59}, "principal_values_in_HSE06_MHz": [7.75, 4.18, 4.17], "axis_of_b_in_HSE06": "0.82 -0.46 0.34", "quadrupole_coupling_eQVzz/h_MHz": {"HSE06": 2.01, "DD-PBE0": 2.01, "r²SCAN": 1.96, "PBEsol": 1.9, "PBEsol on the mesh": 1.87}, "η_in_HSE06": 0.66}, {"nucleus": "²⁷Al", "count": 1, "place_Å": "-0.01 -6.00 -0.17", "from_the_nearest_atom_with_the_most_spin_Å": 3.37, "neighbours": "4 N at 1.88 to 1.91 Å", "spin_on_each_atom": {"HSE06": -0.001, "DD-PBE0": -0.001, "r²SCAN": -0.001, "PBEsol": 0.0, "PBEsol on the mesh": 0.0}, "isotropic_a_MHz": {"HSE06": 0.7, "DD-PBE0": 0.73, "r²SCAN": 0.58, "PBEsol": 0.32, "PBEsol on the mesh": 0.46}, "axial_b_MHz": {"HSE06": 0.6, "DD-PBE0": 0.6, "r²SCAN": 0.62, "PBEsol": 0.57, "PBEsol on the mesh": 0.61}, "principal_values_in_HSE06_MHz": [1.9, 0.15, 0.06], "axis_of_b_in_HSE06": "0.00 0.95 -0.33", "quadrupole_coupling_eQVzz/h_MHz": {"HSE06": 2.26, "DD-PBE0": 2.26, "r²SCAN": 2.2, "PBEsol": 2.16, "PBEsol on the mesh": 2.12}, "η_in_HSE06": 0.23}, {"nucleus": "²⁷Al", "count": 2, "place_Å": "4.68 -3.31 -0.16", "from_the_nearest_atom_with_the_most_spin_Å": 4.77, "neighbours": "4 N at 1.88 to 1.91 Å", "spin_on_each_atom": {"HSE06": 0.0, "DD-PBE0": 0.0, "r²SCAN": 0.001, "PBEsol": 0.001, "PBEsol on the mesh": 0.001}, "isotropic_a_MHz": {"HSE06": 1.08, "DD-PBE0": 1.12, "r²SCAN": 1.39, "PBEsol": 2.12, "PBEsol on the mesh": 0.8}, "axial_b_MHz": {"HSE06": 0.21, "DD-PBE0": 0.22, "r²SCAN": 0.22, "PBEsol": 0.23, "PBEsol on the mesh": 0.27}, "principal_values_in_HSE06_MHz": [1.51, 0.92, 0.82], "axis_of_b_in_HSE06": "0.96 -0.21 0.20", "quadrupole_coupling_eQVzz/h_MHz": {"HSE06": 2.61, "DD-PBE0": 2.62, "r²SCAN": 2.53, "PBEsol": 2.48, "PBEsol on the mesh": 2.48}, "η_in_HSE06": 0.96}], "agreement_between_methods": {"about": "Each is against HSE06. The overlap is 1 − Σ|s − s′|/Σ(|s| + |s′|) over all atoms, and is 1 where their spins are the same. The counts and the mean are over the shells above that have a principal value of 5 MHz or more in HSE06, and the mean is of the changes' sizes, in the principal value whose axis lies nearest to that of HSE06's largest. DD-PBE0 has nearly HSE06's share of exact exchange in this host, so their agreement is little test.", "DD-PBE0": {"overlap_of_the_atoms'_spins": 1.0, "shells_with_the_same_sign_of_a": "5 of 5", "same_strongest_shell": true, "mean_change_in_the_largest_principal_value_percent": 1}, "r²SCAN": {"overlap_of_the_atoms'_spins": 0.97, "shells_with_the_same_sign_of_a": "5 of 5", "same_strongest_shell": true, "mean_change_in_the_largest_principal_value_percent": 13}, "PBEsol": {"overlap_of_the_atoms'_spins": 0.89, "shells_with_the_same_sign_of_a": "5 of 5", "same_strongest_shell": true, "mean_change_in_the_largest_principal_value_percent": 12}}, "host_crystal": {"space_group": "P6_3mc", "primitive_cell_Å": ["3.1071 0.0000 0.0000", "-1.5536 2.6908 0.0000", "0.0000 0.0000 4.9789"], "supercell_matrix": [[-4, 0, 0], [1, -2, 2], [2, 5, 0]], "nearest_image_Å": 12.4}, "run_times": ["a rough start in PBEsol or PBEsol+U, an HSE06 relaxation, and the couplings in HSE06 and then in the three other methods, and in PBEsol on a mesh, in VASP (160 atoms): 2,976 s on 16 vCPUs (Intel Xeon)."]}